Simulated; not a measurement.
{"formula": "Zn5SeS4", "space_group": "I-4m2", "property": "point defect", "of": {"defect": "Pr on Zn's site", "site": ["Zn", "4e", 0, 0, 0.4022]}, "method": {"name": "HSE06 supercell at one k-point, with the atoms held where r²SCAN left them after a search in PBEsol, and corrected for its size, with the 4f electrons of Pr held in the core, as many as Pr³⁺ has", "program": "VASP 6.6.1, with our DFT code for the band gap and the permittivities, and pydefect 0.10.1 for the correction", "known_error": "This sort of defect wasn't checked systematically, but donors' levels deeper than 0.1 eV were 0.3 eV from measured ones on average, and anion vacancies' 0.5 eV; any level at which the 4f shell of Pr gains or loses an electron is missing, and so is any charge that needs one."}, "notes": ["Charges from +1 to −1 were calculated, in a supercell of 90 atoms whose images lie 11.6 Å apart. There, at one mean-value k-point, away from Γ, VASP relaxed 13 defect structures with PBEsol, and then, with r²SCAN, the best at each charge that the defect held. A relaxation stops, often at its first step in the second functional, once it is predicted to gain under 4 meV more in the first or 8 meV in the second, and that gain is counted. One that runs out of steps may have up to 50 meV left. The size correction (after Kumagai and Oba) uses a static permittivity of 8.7. Of three sites it is on the one that is lowest at a charge of +1, by 0.02 and 0.15 eV in PBEsol. Its other charges were started only there, and on another site its levels may differ.", "Only the nearest neighbours are listed, so longer bonds may be left out.", "The remaining notes are on the crystal's structure and ground state.", "The gap in r²SCAN is typically 20 to 30% too narrow, by our tests."], "caution": "Some of these results are doubtful; see the notes after them.", "structure": {"cell": {"a": 3.851, "c": 27.201}, "sites": [["Zn", "2a", 0, 0, 0], ["Zn", "4e", 0, 0, 0.1957], ["Zn", "4e", 0, 0, 0.4022], ["Se", "2c", 0, 0.5, 0.25], ["S", "4f", 0, 0.5, 0.0489], ["S", "4f", 0, 0.5, 0.6468]], "relaxed_in": "r²SCAN", "starting_structure": "a calculated one from the Materials Project"}, "values": {"host_band_gap_eV": 3.05, "stable_charges": [1, 0], "transition_levels": [{"charges": "+1/0", "above_valence_band_eV": 3.01, "below_conduction_band_eV": 0.03, "kind": "shallow donor"}]}, "ground_state": {"method": "r²SCAN", "program": "our DFT code", "energy_above_hull_meV_per_atom": 6, "magnetic_order": "none"}, "notes_on_the_results": {"notes": ["VASP then ran HSE06 on three of the defect's structures and on the perfect cell, with the atoms held. Those are the states that were stable in r²SCAN or might become so, and the hybrid hasn't tested any other charge. The valence-band top is the perfect cell's highest level, moved by r²SCAN's step from its k-point to the true top, and the gap of 3.0 eV is HSE06's by our DFT code.", "As the Fermi level rises through the gap, the defect's charge goes from +1 to 0. (+1/0) is shallow: no deeper state of its electron was found, and a hydrogen-like model with a calculated band mass of 0.19 free-electron masses binds it by roughly 0.034 eV. No negative state was found to be stable in the gap (though the crossing (+1/−1) lies only 0.16 eV inside the conduction band).", "Counting from the valence-band top, the study from r²SCAN's energies, in the same gap, has (+1/0) shallow, about 0.034 eV from the conduction-band bottom by a hydrogen-like model.", "At a charge of +1, it has 4 S at 2.69 Å, where Zn had 4 S at 2.34 Å.", "The 4f electrons of Pr are held in the core, so any band edge, level or trapping that they would bring is left out. At a charge of −1 the extra electrons spread widely from each of the search's usual starting structures that settled in PBEsol, whose conduction band lies too low. So three distorted starting structures were relaxed again at a k-point where that band lies 0.63 eV higher. The lowest structure that kept those electrons localised was relaxed in r²SCAN at the usual k-point, and kept them there too.", "A shallow level's depth isn't the hybrid's own, since the model takes its mass and permittivity from the study in r²SCAN. HSE06 often makes so wide a gap too narrow, by a few tenths of an eV or, in the widest, by over 2 eV, so levels may lie further from one edge or both than is given, and one just inside the true gap may be missed."]}, "run_times": {"this_property": ["Our DFT code, r²SCAN single point (10 atoms, 49 k-points): 9 s on 4 vCPUs (AMD EPYC).", "Our DFT code, HSE06 single point (10 atoms, 49 k-points): 41 s on 16 vCPUs (AMD EPYC).", "Our DFT code, r²SCAN single point with band energies (10 atoms, 144 k-points, bands at 4 k-points): 14 s on 4 vCPUs (AMD EPYC).", "Our DFT code, r²SCAN DFPT Γ-point phonons, permittivity and Born charges with their ground state (10 atoms, 81 k-points, further k-points of its own for the field's response): 33 s on 16 vCPUs (AMD EPYC).", "pydefect, finite-size charge corrections, 18 runs: 2 to 8 s each on 4 vCPUs, summing to 52 s.", "Its runs, timed or not, include those on the perfect crystal, and the semilocal search for the defect's structures."]}}